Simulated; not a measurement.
{"series": "cyclo[CH(SiI)CHCHCHCH]* → (Cp)* + SiI* (Cp is cyclopentadienyl, C5H5), on the clean faces of conductors", "what_changes": "the face", "about": "These values are gathered from the members' own records, and the series may have further members that aren't given here. A pair of members is compared in the methods that have both. The methods disagree on it if two put it in opposite orders, each by more than any stated margin, and it's otherwise too close to tell if one is within that margin. Signs are counted likewise. A percentage is null where the mean size is within the margin. Agreement between methods doesn't show that they're right.", "quantities": [{"quantity": "the reaction's energy, in eV", "methods_and_checks": ["Plane-wave PAW DFT. rev-vdW-DF2 made the structures and vibrations, from starts that learned potentials proposed, and r²SCAN+rVV10, optB88-vdW and RPBE are single points on those structures. optB88-vdW is close kin to rev-vdW-DF2, so their agreement shows little, and RPBE has no dispersion, so it binds large fragments too weakly. A star marks what is adsorbed. Each fragment is alone in its cell on a clean face, where a film that grows is crowded and rough. Energies are electronic, with no zero-point energy unless they say so. Against 9 binding energies of H, O and small molecules on Ru, Rh and Ir, derived from measurements, the mean absolute error was 0.33 eV (29% of the mean size) in rev-vdW-DF2, 0.49 (43%) in r²SCAN+rVV10, 0.33 (29%) in optB88-vdW and 0.29 (25%) in RPBE. In rev-vdW-DF2, all of them were too strong. RPBE's error is mostly that of NH₃ and two alkanes, which it binds too weakly or not at all. In rev-vdW-DF2, 7 differences between them of over 0.2 eV (0.61 on average) were 25% off, and 100% had the right sign. So rev-vdW-DF2 missed our pass mark (0.2 eV and 25%, with differences under 50% off and 85% right in sign). Trends between faces are barely tested. No measured case had a halogen, a precursor or a large ligand, or was on Mo or a compound."], "members": [{"member": "C49-TiSi₂(021)", "rev-vdW-DF2": -0.05, "r²SCAN+rVV10": 0.06, "optB88-vdW": -0.01, "RPBE": -0.13}, {"member": "C54-TiSi₂(111)", "note": "(Cp)* moves an atom of the slab by 1.39 Å, so it doesn't simply lie on the face as that was cut.", "rev-vdW-DF2": -0.17, "r²SCAN+rVV10": -0.15, "optB88-vdW": -0.17, "RPBE": -0.08}, {"member": "C54-TiSi₂(131)", "rev-vdW-DF2": -1.35, "r²SCAN+rVV10": -1.4, "optB88-vdW": -1.41, "RPBE": -1.61}, {"member": "CoSi(100)", "rev-vdW-DF2": 0.18, "r²SCAN+rVV10": 0.28, "optB88-vdW": 0.07, "RPBE": -0.03}, {"member": "CoSi₂(110)", "rev-vdW-DF2": -0.39, "r²SCAN+rVV10": -0.47, "optB88-vdW": -0.32, "RPBE": -0.61}, {"member": "CoSi₂(111)", "rev-vdW-DF2": -0.01, "r²SCAN+rVV10": -0.34, "optB88-vdW": 0.21, "RPBE": -0.29}, {"member": "CsCl-type RuSi(110)", "rev-vdW-DF2": 0.46, "r²SCAN+rVV10": 0.48, "optB88-vdW": 0.46, "RPBE": 0.35}, {"member": "HfSi(210)", "rev-vdW-DF2": -0.32, "r²SCAN+rVV10": -0.19, "optB88-vdW": -0.31, "RPBE": -0.29}, {"member": "IrSi(011)", "rev-vdW-DF2": 0.46, "r²SCAN+rVV10": 0.63, "optB88-vdW": 0.28, "RPBE": 0.13}, {"member": "MnP-type RhSi(011)", "r²SCAN+rVV10": 0.73, "optB88-vdW": 0.58, "RPBE": 0.02}, {"member": "Mo₃Si(110)", "rev-vdW-DF2": 0.1, "r²SCAN+rVV10": 0.07, "optB88-vdW": 0.02, "RPBE": -0.31}, {"member": "Mo₅Si₃(110)", "note": "cyclo[CH(SiI)CHCHCHCH]* is 0.15 eV higher in rev-vdW-DF2 in the lowest pose found with no bond past the usual limit.", "rev-vdW-DF2": 0.41, "r²SCAN+rVV10": 0.53, "optB88-vdW": 0.21, "RPBE": -0.04}, {"member": "NbSi₂(10-12)", "note": "SiI* has a pose 0.26 eV lower in rev-vdW-DF2 that counts as broken, though its Si–I distance is only 3.29 Å, so its energy depends on where a bond is taken to end.", "rev-vdW-DF2": -0.3, "r²SCAN+rVV10": -0.39, "optB88-vdW": -0.3, "RPBE": -0.54}, {"member": "NiSi(010)", "rev-vdW-DF2": -0.27, "r²SCAN+rVV10": -0.27, "optB88-vdW": -0.21, "RPBE": -0.45}, {"member": "NiSi(111)", "rev-vdW-DF2": -0.85, "r²SCAN+rVV10": -1.05, "optB88-vdW": -0.82, "RPBE": -0.98}, {"member": "NiSi₂(111)", "rev-vdW-DF2": 0.21, "r²SCAN+rVV10": 0.33, "optB88-vdW": 0.18, "RPBE": 0.07}, {"member": "PtSi(011)", "rev-vdW-DF2": 0.33, "r²SCAN+rVV10": 0.38, "optB88-vdW": 0.41, "RPBE": 0.2}, {"member": "ScSi(010)", "rev-vdW-DF2": -2.09, "r²SCAN+rVV10": -2.18, "optB88-vdW": -2.11, "RPBE": -1.69}, {"member": "TaSi₂(10-12)", "rev-vdW-DF2": -0.05, "r²SCAN+rVV10": -0.11, "optB88-vdW": -0.04, "RPBE": -0.28}, {"member": "TiSi(210)", "rev-vdW-DF2": -0.26, "r²SCAN+rVV10": -0.12, "optB88-vdW": -0.2, "RPBE": -0.18}, {"member": "Ti₅Si₃(0001)", "note": "cyclo[CH(SiI)CHCHCHCH]* has no spin in r²SCAN+rVV10, which would make the slab a stronger magnet. Its energy includes rev-vdW-DF2's change with spin less the clean slab's, of -0.04 eV. cyclo[CH(SiI)CHCHCHCH]* had the program's warning on its electronic state: changed order, unconfirmed state. (Cp)* has no spin in r²SCAN+rVV10, which would make the slab a stronger magnet. Its energy includes rev-vdW-DF2's change with spin less the clean slab's, of -0.02 eV. (Cp)* had the program's warning on its electronic state: unconfirmed state. SiI* has no spin in r²SCAN+rVV10, which would make the slab a stronger magnet. Its energy includes rev-vdW-DF2's change with spin less the clean slab's, of -0.01 eV. SiI* had the program's warning on its electronic state: unconfirmed state.", "rev-vdW-DF2": -0.93, "r²SCAN+rVV10": -0.86, "optB88-vdW": -1.02, "RPBE": -1.0}, {"member": "ZrSi₂(021)", "rev-vdW-DF2": -0.56, "r²SCAN+rVV10": -0.55, "optB88-vdW": -0.53, "RPBE": -0.7}, {"member": "hexagonal MoSi₂(10-11)", "rev-vdW-DF2": 0.46, "r²SCAN+rVV10": 0.49, "optB88-vdW": 0.46, "RPBE": 0.17}, {"member": "tetragonal MoSi₂(110)", "rev-vdW-DF2": 0.3, "r²SCAN+rVV10": 0.29, "optB88-vdW": 0.28, "RPBE": 0.15}, {"member": "tetragonal MoSi₂(112)", "note": "(Cp)* moves an atom of the slab by 1.29 Å, so it doesn't simply lie on the face as that was cut. SiI* moves distant atoms of the slab by up to 0.43 Å, so its energy may include a change of the face itself.", "rev-vdW-DF2": 0.45, "r²SCAN+rVV10": 0.49, "optB88-vdW": 0.48, "RPBE": 0.28}, {"member": "δ-Ni₂Si(100)", "note": "SiI* is 0.16 eV higher in rev-vdW-DF2 in the lowest pose found with no bond past the usual limit.", "rev-vdW-DF2": -0.04, "r²SCAN+rVV10": 0.02, "optB88-vdW": -0.05, "RPBE": 0.0}]}, {"quantity": "the barrier, as the rise from the reactants to the highest of them, the top and the products, in eV", "methods_and_checks": ["Plane-wave PAW DFT. rev-vdW-DF2 made the structures and vibrations, from starts that learned potentials proposed, and r²SCAN+rVV10, optB88-vdW and RPBE are single points on those structures. optB88-vdW is close kin to rev-vdW-DF2, so their agreement shows little, and RPBE has no dispersion, so it binds large fragments too weakly. A star marks what is adsorbed. Each fragment is alone in its cell on a clean face, where a film that grows is crowded and rough. Energies are electronic, with no zero-point energy unless they say so. Against 15 barriers of small molecules on Ru, Rh, Ir and NiAl, derived from measurements (three are those of functionals that match molecular beams, one of them RPBE), the mean absolute error was 0.41 eV (46% of the mean size) in rev-vdW-DF2, 0.50 (55%) in r²SCAN+rVV10, 0.35 (39%) in optB88-vdW and 0.16 (18%) in RPBE. On average rev-vdW-DF2 put the 7 from the gas 0.56 eV (77%) too low, the 5 splittings on the surface 0.29 eV (31%) too low and the 3 recombinations 0.28 eV (22%) too high. In rev-vdW-DF2, 29 differences between them of over 0.2 eV (0.87 on average) were 58% off, and 86% had the right sign. So rev-vdW-DF2 missed our pass mark (0.2 eV and 25%, with differences under 50% off and 85% right in sign). RPBE met it. Trends between faces are barely tested. No measured case had a halogen, a precursor or a large ligand, or was on Mo or a silicide."]}]}